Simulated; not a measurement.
{"formula": "ZnSb2F12", "space_group": "P-1", "property": "Seebeck coefficient against doping and temperature", "of": {"carriers": "electrons"}, "method": {"name": "Boltzmann equation at a constant relaxation time, on HSE06's bands with spin–orbit coupling, as our own script fitted them to its levels and r²SCAN's", "program": "The DFT code and BoltzTraP2 26.3.1", "known_error": "In our only tests with gaps over 1 eV in r²SCAN, on three oxides and TiCoSb, whose gaps reach 2.2 eV, it fell short of all 14 measured coefficients, typically by a third."}, "notes": ["BoltzTraP2 interpolated the bands from 220 k-points that symmetry leaves distinct, and misses further points near the edges by about 1 meV.", "Each mass is that of one parabolic band with as many electrons and the same conductivity or Seebeck coefficient.", "The values without an axis are for grains of all orientations side by side. In so low a symmetry the axes are the conductivity's principal ones, which are found anew at each doping and temperature.", "While one sign of carrier conducts, the coefficient depends on how the relaxation time changes with energy, and not on its length. The second set of values has scattering in proportion to the density of states, which in doped crystals missed measurements by more, nearly always falling short, and sometimes had the wrong sign.", "The highest power factor is sought among the dopings of 10¹⁷ to 10²¹ per cm³ that give the coefficient the carriers' own sign, and leave the Fermi level within 0.5 eV of the gap.", "Doping only moves the Fermi level in the static crystal's bands, which is crude at 10²¹ per cm³. Phonon drag and polarons are left out, and whether the crystal can be so doped or so heated isn't calculated.", "The remaining notes are on the crystal's structure and ground state.", "The gap of a halide in r²SCAN+rVV10 is typically 25 to 35% too narrow, by our tests."], "caution": "Some of these results are doubtful; see the notes after them.", "values": {"net_doping_per_cm3": [1e+18, 1e+19, 1e+20, 1e+21], "seebeck_coefficient_microvolt_per_K": {"300 K": [-442, -248, -89, -19], "600 K": [-532, -336, -154, -38], "900 K": [-585, -388, -199, -57]}, "seebeck_coefficient_with_scattering_by_density_of_states_microvolt_per_K": {"300 K": [-391, -202, -59, -5], "600 K": [-482, -286, -112, -15], "900 K": [-533, -336, -151, -27]}, "seebeck_coefficient_by_axis_microvolt_per_K": {"best conducting": {"300 K": [-442, -249, -90, -24], "600 K": [-534, -337, -156, -47], "900 K": [-589, -392, -204, -67]}, "second": {"300 K": [-442, -248, -90, -24], "600 K": [-533, -337, -156, -46], "900 K": [-588, -391, -203, -66]}, "third": {"300 K": [-440, -247, -87, -1], "600 K": [-528, -332, -149, -10], "900 K": [-576, -379, -188, -21]}}, "conductivity_over_relaxation_time_1e18_per_ohm_m_s": {"300 K": [0.041, 0.41, 4.0, 31], "600 K": [0.04, 0.4, 3.9, 30], "900 K": [0.038, 0.38, 3.7, 29]}, "conductivity_over_relaxation_time_by_axis_1e18_per_ohm_m_s": {"best conducting": {"300 K": [0.046, 0.46, 4.4, 38], "600 K": [0.044, 0.44, 4.3, 37], "900 K": [0.043, 0.43, 4.2, 37]}, "second": {"300 K": [0.041, 0.41, 4.0, 34], "600 K": [0.04, 0.4, 3.9, 33], "900 K": [0.039, 0.39, 3.8, 33]}, "third": {"300 K": [0.037, 0.37, 3.5, 20], "600 K": [0.035, 0.35, 3.4, 19], "900 K": [0.033, 0.33, 3.1, 18]}}, "fermi_level_above_the_conduction_band_bottom_eV": {"300 K": [-0.07, 0.0, 0.11, 0.47], "600 K": [-0.19, -0.07, 0.09, 0.46], "900 K": [-0.34, -0.15, 0.05, 0.46]}, "conductivity_mass_in_electron_masses": {"300 K": [0.68, 0.68, 0.71, 0.92], "600 K": [0.71, 0.71, 0.73, 0.94], "900 K": [0.74, 0.74, 0.76, 0.97]}, "seebeck_mass_in_electron_masses": {"300 K": [0.67, 0.67, 0.68, 0.64], "600 K": [0.68, 0.68, 0.68, 0.64], "900 K": [0.68, 0.68, 0.68, 0.64]}, "highest_power_factor_over_relaxation_time_1e10_W_per_m_K2_s": {"300 K": 3.4, "600 K": 9.2, "900 K": 16}, "doping_at_that_power_factor_per_cm3": {"300 K": 5e+19, "600 K": 1e+20, "900 K": 2e+20}, "seebeck_coefficient_at_that_power_factor_microvolt_per_K": {"300 K": -131, "600 K": -136, "900 K": -146}, "gap_of_these_bands_eV": 6.57}, "structure": {"cell": {"a": 4.925, "b": 5.368, "c": 8.499, "alpha": 74.48, "beta": 89.79, "gamma": 62.98}, "sites": [["Zn", "1a", 0, 0, 0], ["Sb", "2i", 0.2621, 0.5117, 0.7331], ["F", "2i", -0.0002, 0.7324, 0.8714], ["F", "2i", 0.036, 0.2588, 0.4489], ["F", "2i", 0.068, 0.2632, 0.8011], ["F", "2i", 0.4539, 0.7454, 0.7134], ["F", "2i", 0.4595, 0.7435, 0.061], ["F", "2i", 0.4606, 0.7447, 0.3698]], "relaxed_in": "r²SCAN+rVV10", "starting_structure": "a guess, made by putting other elements into another crystal's structure, and relaxing or resizing it with learned potentials"}, "ground_state": {"method": "r²SCAN+rVV10", "program": "dft", "energy_above_hull_meV_per_atom": 0, "magnetic_order": "none"}, "notes_on_the_results": {"notes": ["The bands are r²SCAN's, corrected by a fit to HSE06's own levels at 52 k-points. Near the edges the fit misses a point that is left out of it by about 12 meV, on average.", "The bands have a gap of 6.57 eV, against a gap of 5.06 eV in r²SCAN with spin–orbit coupling.", "Within 0.3 eV of their bottom, the conduction bands have minima at Γ (one valley). Near the valence band's top the fit misses one of HSE06's own levels by 53 meV."]}, "run_times": {"this_property": ["r²SCAN single point (15 atoms, 60 k-points): 10 s on 4 vCPUs (AMD EPYC).", "r²SCAN single point (15 atoms, 224 k-points): 10 s on 16 vCPUs (AMD EPYC).", "r²SCAN single point with band energies, 2 runs (15 atoms, 60 k-points): 9 s (bands at 44 k-points) and 13 s (bands at 192 k-points) on 16 vCPUs (AMD EPYC).", "r²SCAN+SOC single point with band energies, 7 runs (15 atoms, 60 k-points): from 9 s (bands at 13 k-points) to 57 s (bands at 114 k-points) on 16 vCPUs, summing to 2.9 min.", "Gaussian-process model of a hybrid's correction to the bands, 4 runs: 1 to 2 s each on 4 vCPUs (AMD EPYC), summing to 6 s.", "HSE06+SOC single point with band energies, 3 runs (15 atoms, 18 k-points, light settings): from 37 s to 95 s (both of those: bands at 12 k-points) on 16 vCPUs, summing to 3.0 min.", "BoltzTraP2, band interpolation and Boltzmann transport (15 atoms, 20 bands, 220 irreducible k-points): 9 s on 4 vCPUs (AMD EPYC).", "BoltzTraP2, band interpolation and search for valleys (15 atoms, 20 bands, 220 irreducible k-points): 4 s on 4 vCPUs (AMD EPYC).", "Together these used 1.8 vCPU-hours."]}}